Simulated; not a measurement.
{"material": "amorphous P₀.₆Si₀.₄O₂.₃ on GaN", "family": "amorphous insulators on GaN and silicon carbide", "design": {"channel": "GaN", "host": "P", "guest": "Si", "share": 0.4, "nitrogen": 0}, "what": "one cell of amorphous P₀.₆Si₀.₄O₂.₃", "formula": "O76P20Si13", "method": "Quenched from the melt with the learned potential PET-MAD, which also gave the vibrations, and relaxed with its cell in r²SCAN (our DFT code). The gap with vibrations is from one snapshot, so its difference from the gap at rest is noisy. A gap is at Γ. It passes over one filled level for every 20 anions, and up to as many empty ones that are spread over fewer than ten atoms. The optical permittivity is from r²SCAN in VASP.", "check_against_measurements": {"summary": "Barriers for holes were compared with 18 photoemission values from three groups, mostly of simple oxides on GaN. A change of insulator within one group's values was 0.63 eV off, against 1.03 eV for predicting no change, but among the metal oxides alone it was hardly better than predicting no change. Barriers for electrons failed the same check (1.6 eV off, no better than no change), and oxynitrides, the interface's own dipole and the other properties are unchecked.", "properties": {"barrier for holes": {"bar": "missed, with an error in a change of 0.63 eV, where 0.5 was allowed and predicting no change gives 1.03", "least_change_taken_as_resolved": "0.65 eV"}}, "failed": {"barrier for electrons": "an error in a change of 1.63 eV, against a bar of 0.50 and 1.60 for predicting no change"}}, "known_limit": "Against 12 measured cases on GaN and SiC, ten of this method's conduction edges were within about 0.8 eV, as often high as low. MgO's was about 3 eV too low, and that of an oxide of Al and Ti 1.5 eV too high. So a change in the barrier for electrons between insulators was no better than predicting none.", "caveats": ["By our own rule, a cell is partly crystallised if its cations' strongest Bragg peak is over half a perfect crystal's. Glassy ones have 0.15 to 0.4 of it, and some lie between.", "The hybrid's gaps of these glasses can miss those of real films by about 2 eV either way. Silica's is 9.9 eV against a measured 8.9 (Afanas'ev and Stesmans, 2000), and MgO's barriers on GaN are 2.3 eV for holes and 0.1 for electrons, against a measured 1.2 and 2.8 (Supardan and colleagues, 2019)."], "quench_ps": 13.8, "partly_crystallised": false, "density_g_cm3": 1.824, "optical_permittivity_zz": 1.891, "gap_ev": {"r2scan": 5.445, "hse06": 6.551, "dielectric_dependent_pbe0": 10.289, "dielectric_dependent_pbe0_with_vibrations": 9.516}, "cations": {"P": {"anions_around": 4.0, "median_bond_angstrom": 1.556}, "Si": {"anions_around": 4.154, "median_bond_angstrom": 1.63}}, "largest_force_left_ev_angstrom": 0.047, "structure_from_learned_potential": {"lattice_angstrom": [[12.606, 0.0, 0.0], [0.0, 12.606, 0.0], [0.0, 0.0, 12.606]], "sites_fractional": [["Si", 0.7983, 0.1241, 0.8006], ["O", 0.3757, 0.1743, 0.0046], ["O", 0.2398, 0.1476, 0.4742], ["Si", 0.9928, 0.9352, 0.4325], ["P", 0.223, 0.9275, 0.9467], ["O", 0.9863, 0.7566, 0.6318], ["O", 0.7761, 0.1457, 0.268], ["P", 0.4799, 0.1383, 0.0632], ["P", 0.545, 0.7535, 0.0425], ["O", 0.283, 0.833, 0.3695], ["P", 0.0988, 0.7788, 0.5823], ["O", 0.4592, 0.1739, 0.1813], ["O", 0.6356, 0.9461, 0.7996], ["P", 0.6897, 0.1661, 0.3568], ["P", 0.8819, 0.8314, 0.6204], ["P", 0.6042, 0.0263, 0.712], ["O", 0.8984, 0.156, 0.7268], ["O", 0.3162, 0.9902, 0.7007], ["P", 0.0495, 0.0963, 0.1065], ["O", 0.8943, 0.8983, 0.7264], ["O", 0.9479, 0.549, 0.0063], ["O", 0.1558, 0.8583, 0.6602], ["O", 0.7591, 0.3531, 0.7477], ["Si", 0.3987, 0.9192, 0.1171], ["O", 0.979, 0.8599, 0.3202], ["O", 0.1589, 0.6751, 0.5719], ["P", 0.0145, 0.2019, 0.7207], ["O", 0.2591, 0.8585, 0.8509], ["O", 0.0304, 0.3734, 0.9527], ["O", 0.9871, 0.0196, 0.0189], ["O", 0.4399, 0.3278, 0.8832], ["O", 0.0922, 0.0182, 0.4624], ["O", 0.5896, 0.9917, 0.6031], ["O", 0.0011, 0.3222, 0.6969], ["Si", 0.6204, 0.8161, 0.8332], ["O", 0.9206, 0.0359, 0.3789], ["O", 0.639, 0.3547, 0.9103], ["O", 0.0751, 0.1986, 0.0454], ["O", 0.8307, 0.4019, 0.9349], ["P", 0.9014, 0.8452, 0.2261], ["O", 0.4246, 0.6449, 0.7881], ["O", 0.5958, 0.0819, 0.3285], ["O", 0.331, 0.1823, 0.7884], ["O", 0.962, 0.49, 0.8118], ["Si", 0.3856, 0.0979, 0.7088], ["O", 0.0506, 0.1987, 0.8414], ["O", 0.2071, 0.0396, 0.9236], ["O", 0.4911, 0.6675, 0.5925], ["O", 0.0969, 0.1812, 0.3359], ["P", 0.524, 0.394, 0.9454], ["O", 0.5596, 0.8371, 0.9515], ["O", 0.0847, 0.144, 0.6507], ["P", 0.4534, 0.7231, 0.6843], ["O", 0.468, 0.0141, 0.0657], ["O", 0.847, 0.956, 0.2049], ["Si", 0.8781, 0.0681, 0.2661], ["O", 0.4238, 0.1976, 0.3849], ["O", 0.2249, 0.2921, 0.9262], ["O", 0.2967, 0.8968, 0.0405], ["O", 0.9283, 0.8558, 0.9324], ["O", 0.2248, 0.0264, 0.3223], ["O", 0.5195, 0.5003, 0.8763], ["P", 0.7513, 0.4818, 0.6702], ["O", 0.2728, 0.5257, 0.6549], ["O", 0.383, 0.9993, 0.4319], ["O", 0.579, 0.1725, 0.0153], ["O", 0.5092, 0.4054, 0.0586], ["O", 0.7509, 0.5548, 0.7608], ["P", 0.3136, 0.9408, 0.3454], ["Si", 0.1, 0.2664, 0.9379], ["Si", 0.3409, 0.2427, 0.8997], ["Si", 0.3668, 0.1231, 0.4722], ["O", 0.7842, 0.7722, 0.611], ["O", 0.9095, 0.9137, 0.5329], ["P", 0.1537, 0.1018, 0.3971], ["O", 0.7294, 0.1718, 0.4642], ["O", 0.0797, 0.8305, 0.4769], ["P", 0.5082, 0.6216, 0.8738], ["O", 0.7495, 0.808, 0.8546], ["P", 0.1738, 0.5829, 0.6742], ["O", 0.8347, 0.7526, 0.2217], ["O", 0.1372, 0.0326, 0.1455], ["O", 0.1468, 0.6441, 0.7706], ["P", 0.003, 0.8972, 0.0165], ["O", 0.8694, 0.4672, 0.6242], ["O", 0.6178, 0.2622, 0.3105], ["P", 0.7524, 0.3373, 0.8652], ["O", 0.4634, 0.8086, 0.1182], ["O", 0.6362, 0.7059, 0.0923], ["O", 0.9567, 0.128, 0.1797], ["O", 0.5251, 0.8077, 0.7397], ["O", 0.404, 0.1445, 0.5913], ["O", 0.1161, 0.8661, 0.9809], ["O", 0.6117, 0.6752, 0.8501], ["Si", 0.8394, 0.8951, 0.8427], ["O", 0.4671, 0.6633, 0.9833], ["O", 0.6713, 0.4601, 0.5905], ["O", 0.7797, 0.2198, 0.8885], ["Si", 0.2693, 0.8739, 0.7207], ["Si", 0.5149, 0.1814, 0.2975], ["P", 0.9469, 0.4641, 0.93], ["O", 0.0742, 0.5101, 0.6367], ["O", 0.3445, 0.7821, 0.6743], ["O", 0.3777, 0.9537, 0.2377], ["O", 0.6937, 0.1139, 0.7279], ["O", 0.9878, 0.844, 0.1237], ["O", 0.5018, 0.0803, 0.7624], ["O", 0.8218, 0.0195, 0.8699], ["Si", 0.9774, 0.4495, 0.6893]]}, "structure_after_r2scan": {"lattice_angstrom": [[12.817, -0.243, -0.254], [-0.243, 12.746, 0.102], [-0.254, 0.102, 12.27]], "sites_fractional": [["Si", 0.7921, 0.1252, 0.8055], ["O", 0.372, 0.1807, 0.0288], ["O", 0.2531, 0.1626, 0.4466], ["Si", 0.0079, 0.9448, 0.4155], ["P", 0.2217, 0.9233, 0.9609], ["O", 0.9871, 0.7803, 0.6361], ["O", 0.772, 0.129, 0.2558], ["P", 0.4767, 0.1389, 0.0809], ["P", 0.5496, 0.7643, 0.0343], ["O", 0.2805, 0.8536, 0.4025], ["P", 0.0985, 0.7924, 0.5875], ["O", 0.4674, 0.1664, 0.2039], ["O", 0.6249, 0.9449, 0.7813], ["P", 0.7101, 0.1607, 0.359], ["P", 0.8853, 0.8475, 0.6016], ["P", 0.5944, 0.0374, 0.7065], ["O", 0.8918, 0.1687, 0.7413], ["O", 0.326, 0.9896, 0.716], ["P", 0.0415, 0.086, 0.1004], ["O", 0.8825, 0.9191, 0.7058], ["O", 0.962, 0.5232, 0.0304], ["O", 0.1643, 0.8656, 0.668], ["O", 0.7645, 0.3446, 0.7621], ["Si", 0.4008, 0.9138, 0.1281], ["O", 0.99, 0.8648, 0.307], ["O", 0.1455, 0.6852, 0.5808], ["P", 0.0043, 0.2121, 0.7139], ["O", 0.2651, 0.8578, 0.8683], ["O", 0.0259, 0.3555, 0.9496], ["O", 0.9885, 0.0134, 0.9995], ["O", 0.439, 0.331, 0.9], ["O", 0.1144, 0.0245, 0.4299], ["O", 0.5638, 0.0187, 0.593], ["O", 0.9938, 0.3331, 0.7018], ["Si", 0.6189, 0.8147, 0.8157], ["O", 0.9381, 0.0426, 0.3581], ["O", 0.6371, 0.3483, 0.9132], ["O", 0.0873, 0.1832, 0.0417], ["O", 0.8293, 0.3864, 0.9576], ["P", 0.9024, 0.84, 0.22], ["O", 0.4338, 0.6361, 0.7875], ["O", 0.6068, 0.0839, 0.3526], ["O", 0.3333, 0.1775, 0.8083], ["O", 0.9405, 0.4848, 0.826], ["Si", 0.3865, 0.103, 0.7236], ["O", 0.0669, 0.1985, 0.8276], ["O", 0.2092, 0.0342, 0.9359], ["O", 0.443, 0.6589, 0.5764], ["O", 0.122, 0.1802, 0.2883], ["P", 0.532, 0.3927, 0.958], ["O", 0.5518, 0.8365, 0.9294], ["O", 0.0513, 0.1591, 0.6261], ["P", 0.4433, 0.7136, 0.6776], ["O", 0.4587, 0.0162, 0.0756], ["O", 0.8446, 0.9456, 0.1944], ["Si", 0.8754, 0.0616, 0.248], ["O", 0.4518, 0.2139, 0.4071], ["O", 0.2278, 0.2947, 0.9346], ["O", 0.2865, 0.8948, 0.0663], ["O", 0.9327, 0.8536, 0.9061], ["O", 0.2544, 0.0342, 0.2992], ["O", 0.5294, 0.4977, 0.885], ["P", 0.7286, 0.4434, 0.6532], ["O", 0.242, 0.5346, 0.6797], ["O", 0.3947, 0.018, 0.439], ["O", 0.5717, 0.1748, 0.0287], ["O", 0.5309, 0.4061, 0.0744], ["O", 0.6879, 0.525, 0.7206], ["P", 0.327, 0.9484, 0.3563], ["Si", 0.105, 0.2606, 0.9363], ["Si", 0.3406, 0.2451, 0.9167], ["Si", 0.3749, 0.1389, 0.4776], ["O", 0.7924, 0.782, 0.5808], ["O", 0.9215, 0.9272, 0.5138], ["P", 0.1755, 0.1073, 0.3615], ["O", 0.7721, 0.1677, 0.4598], ["O", 0.0854, 0.8441, 0.4779], ["P", 0.5205, 0.6169, 0.8757], ["O", 0.7463, 0.813, 0.8328], ["P", 0.1504, 0.5974, 0.6907], ["O", 0.8398, 0.745, 0.2318], ["O", 0.1069, 0.0107, 0.1582], ["O", 0.1298, 0.6639, 0.7843], ["P", 0.0005, 0.8922, 0.0029], ["O", 0.8496, 0.4665, 0.6285], ["O", 0.6424, 0.2588, 0.3154], ["P", 0.7493, 0.3259, 0.8808], ["O", 0.4635, 0.8104, 0.1037], ["O", 0.6475, 0.743, 0.0908], ["O", 0.9425, 0.1249, 0.1529], ["O", 0.5385, 0.7877, 0.709], ["O", 0.388, 0.1577, 0.6053], ["O", 0.113, 0.8602, 0.9816], ["O", 0.6202, 0.6748, 0.8496], ["Si", 0.8372, 0.9, 0.8258], ["O", 0.4847, 0.6577, 0.9878], ["O", 0.6759, 0.3791, 0.5698], ["O", 0.7682, 0.2081, 0.9038], ["Si", 0.2764, 0.8742, 0.7353], ["Si", 0.5338, 0.1851, 0.3185], ["P", 0.9459, 0.4468, 0.9459], ["O", 0.0457, 0.5309, 0.651], ["O", 0.3469, 0.7828, 0.696], ["O", 0.3986, 0.9283, 0.2573], ["O", 0.6912, 0.1173, 0.7235], ["O", 0.9705, 0.8346, 0.1067], ["O", 0.5061, 0.0911, 0.7715], ["O", 0.8149, 0.016, 0.8676], ["Si", 0.957, 0.4546, 0.6978]]}, "run_times": ["r²SCAN and HSE06 on the channel's crystal in our DFT code (4 atoms): 11 s on 16 vCPUs (Intel Xeon).", "melt, quench and vibrations of the glass with PET-MAD, 6 runs (109 atoms): 1,825 to 2,871 s each on 4 vCPUs (AMD EPYC).", "r²SCAN relaxation of the glass in our DFT code, 5 runs (109 atoms): 256 to 738 s each on 16 vCPUs (Intel Xeon).", "levels of the glass in our DFT code, once with HSE06 and twice with dielectric-dependent PBE0, 5 runs (109 atoms): 315 to 502 s each on 16 vCPUs (Intel Xeon).", "r²SCAN relaxation of the glass in our DFT code, with no result: 1,311 s on 16 vCPUs (Intel Xeon).", "melt and quench of the insulator on the channel with PET-MAD, 10 runs (299 atoms): 654 to 2,004 s each on 16 vCPUs (AMD EPYC, Intel Xeon).", "r²SCAN relaxation of the stack in our DFT code, 10 runs (389 atoms): 592 to 1,245 s each on 16 vCPUs (Intel Xeon)."]}